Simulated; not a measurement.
{"formula": "RbPSe6", "space_group": "Pca2_1", "property": "the gap in a hybrid made for molecules, with unscreened exchange at long range", "method": {"name": "a long-range corrected hybrid, starting from the crystal as relaxed in r²SCAN+rVV10", "program": "dft", "settings": {"hybrid": "LC-wPBE"}, "run_in": "LC-ωPBE", "as_run": ["The DFT code calculated the crystal as relaxed in r²SCAN+rVV10, with no atom moved, in LC-ωPBE, which has no exact exchange at short range and 100% at long range, on PBE."], "in_general": "CAM-B3LYP (Yanai et al., 2004) and LC-ωPBE (Vydrov and Scuseria, 2006) lack a crystal's screening. Spin–orbit coupling and zero-point motion are left out. Allowing for those, in our tests CAM-B3LYP's gaps were 1 to 3 eV too wide in semiconductors and main-group oxides, and LC-ωPBE's 4 to 5, reaching 5 and 7 with partly filled d shells. CAM-B3LYP was within about 1 eV in alkali halides and alkaline-earth fluorides. The DFT code gives the levels and the moments. Our own scripts find the band edges, taking levels between the k-mesh's points from a like hybrid of shorter range."}, "notes": ["The DFT code calculated the crystal as relaxed in r²SCAN+rVV10, with no atom moved, in LC-ωPBE, which has no exact exchange at short range and 100% at long range, on PBE."], "structure": {"cell": {"a": 11.792, "b": 6.852, "c": 11.414}, "sites": [["Rb", "4a", 0.1317, 0.185, 0], ["P", "4a", 0.1659, 0.7714, 0.3091], ["Se", "4a", 0.0833, 0.6735, 0.1348], ["Se", "4a", 0.1051, 0.2559, 0.6889], ["Se", "4a", 0.1246, 0.0749, 0.3384], ["Se", "4a", 0.1297, 0.9327, 0.6098], ["Se", "4a", 0.1354, 0.5629, 0.4477], ["Se", "4a", 0.1456, 0.7352, 0.7798]], "relaxed_in": "r²SCAN+rVV10", "starting_structure": "a measured one from the Crystallography Open Database"}, "values": {"band_gap_by_LC-ωPBE_in_eV": 7.33}, "notes_on_the_results": {"notes": ["Band gap (LC-ωPBE): 7.33 eV, indirect, from Γ to the zone-boundary point k = (0.5, 0, 0). At their nearest, the two edges' k-points lie 0.27 Å⁻¹ apart. The least direct gap is 7.36 eV, at the zone-boundary point k = (0.5, 0, 0). r²SCAN+rVV10's own gap is 2.11 eV, from a point near k = (0.5, 0.09, 0.27) to the zone-boundary point k = (0.5, 0, 0), and its least direct gap is 2.13 eV. Here k is in the reciprocal axes of the conventional cell."]}, "run_times": {"this_calculation": ["LC-ωPBE single point (32 atoms, 8 k-points): 2.6 min on 32 vCPUs (AMD EPYC).", "The DFT code, double-range-separated hybrid single point with band energies (32 atoms, 8 k-points, bands at 7 k-points): 5.2 min on 32 vCPUs (AMD EPYC).", "Together these used 4.1 vCPU-hours."]}}